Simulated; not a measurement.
{"formula": "Zr3NiRh2Al3", "space_group": "P-62m", "property": "optical response and colour of a metal", "method": {"name": "r²SCAN", "program": "dft", "known_error": "In our tests on 21 metals, its reflectance near 633 nm missed the measured one by 4 percentage points in the median, but by 19 to 28 in copper, TiN and AuAl₂, and in an earlier test by 38 in VN."}, "notes": ["The spectrum is that of independent particles, without local fields or spin–orbit coupling. The free electrons' damping isn't calculated, but taken as 0.1 eV. The transitions between bands are smeared by 0.1 eV, and their lifetimes, which would smooth peaks and dips, are left out.", "A reflectance is a flat surface's at normal incidence, and the colour is that of its mirror reflection in daylight. They and ε are means over polarisations. The film is free-standing and has that mean ε, and the sunlight is AM1.5G. The sphere is far smaller than the wavelength, and a value for a range is a mean over photon energy. The dip is the lowest clear local minimum from 390 to 750 nm, and its place is only rough.", "The lowest plasmon is taken as the first energy at which ε₁ rises through zero with an ε₂ under 2, or under 5 if that zero is sharp. The strongest peak of energy loss can lie far higher. Over 8 eV ε₁ often grazes zero, so the plasmon can be many eV wide, and another zero could have counted. Its energy hasn't been tested against measurement."], "values": {"unscreened_plasma_energy_of_free_electrons_eV": 3.33, "least_unscreened_plasma_energy_over_polarisations_eV": 1.85, "polarisation_of_plasmon_and_onset": "along c", "lowest_plasmon_eV": 16.61, "interband_onset_eV": null, "reflectance_percent": {"450 nm": 55, "550 nm": 61, "633 nm": 56, "650 nm": 56}, "permittivity_at_633_nm": {"ε1": 5.8, "ε2": 28}, "dip_in_reflectance": {"wavelength_nm": 660, "reflectance_percent": 56}, "interband_ε2": {"0.5 eV": 44, "0.75 eV": 24, "1 eV": 26, "1.25 eV": 39, "1.5 eV": 32, "2 eV": 28, "3 eV": 15, "5 eV": 9.7}, "colour_CIELAB": {"L*": 81, "a*": -3, "b*": 5, "C*": 6}, "sunlight_absorbed_by_an_opaque_piece_percent": 42, "daylight_through_a_10_nm_film_percent": 16, "width_of_hyperbolic_range_eV": 0.0, "absorption_of_a_small_sphere_in_water_um2_per_um3": {"400 to 700 nm": 13, "700 to 1350 nm": 4.0}, "mean_interband_ε2_from_800_to_2500_nm": 31}, "structure": {"cell": {"a": 7.091, "c": 3.452}, "sites": [["Zr", "3f", 0.4059, 0, 0], ["Ni", "1a", 0, 0, 0], ["Rh", "2d", "1/3", "2/3", 0.5], ["Al", "3g", 0.755, 0, 0.5]], "relaxed_in": "r²SCAN", "starting_structure": "a calculated one from the Open Quantum Materials Database"}, "ground_state": {"method": "r²SCAN", "program": "dft", "energy_above_hull_meV_per_atom": 0, "magnetic_order": "none"}, "notes_on_the_results": {"notes": ["The free electrons' plasma energy is 3.33 eV (1.9 across c and 5.1 along c). The plasmon is given for light polarised along c, where the crystal conducts best. That polarisation's ε₁ first rises through zero at 1.02 eV, but with an ε₂ of 16 that is too damped to count as a plasmon. The lowest zero that is sharp, or has little loss, is the plasmon at 16.61 eV.", "Up to 8 eV, the mean ε₂ of the transitions between bands has a local peak of 40 at 1.3 eV. For light polarised along c, the ε₂ of the transitions between bands is already over 1 at 0.3 eV, the lowest energy that is looked at, so no onset is given. A clear window, in which it stays under 1 just above the plasmon, is looked for only where the plasmon lies under 5 eV.", "At 633 nm, depending on the polarisation, it reflects 57% across c and 54% along c, a contrast of 3 points.", "The absorption of a small sphere of it in water has no strong, clear peak between 0.5 and 5 eV, but rises to 55 μm² per μm³ by 5 eV. The sphere's plasmon needs ε₁ near −3.5 and a small ε₂.", "From 0.3 eV, the lowest energy that is looked at, to 1.02 eV, ε₁ is negative for one polarisation and positive for another, and that is the widest of several such stretches. But to count as hyperbolic it has to be larger in size than ε₂ in both, and no such range is 0.05 eV wide. Within that stretch it comes nearest at 0.80 eV, where ε is 24 + 33i across c and −20 + 16i along c."]}, "run_times": {"this_property": ["r²SCAN single point with independent-particle optics (9 atoms, 468 k-points, 76 empty bands, k·p interpolation between the k-points): 37 min on 4 vCPUs (AMD EPYC)."]}}